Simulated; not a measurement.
{"formula": "SrCoAs2O7", "space_group": "P2_1/c", "property": "lattice thermal conductivity", "of": {"temperature_K": 300}, "method": {"name": "the phonons' Boltzmann equation with three-phonon, four-phonon and isotope scattering but none by spins, and wave-like tunnelling between branches, on forces from r²SCAN+U", "program": "The DFT code, phono3py 4.13 and FourPhonon 1.3, with our own scripts for the force constants", "known_error": "In our test of r²SCAN near 300 K on 44 crystals that are bonded in three dimensions, it lay typically 13% above single crystals' measured values and 50% above polycrystals', and one in ten was off by a factor of 2. None of those was a metal or a magnet, or held hydrogen."}, "notes": ["The conductivity is a mean over directions, for the perfect lattice as it is at 0 K, whether or not that survives to this temperature.", "The force constants were fitted to the forces in 70 randomly displaced supercells, with Born charges found by perturbation theory with PBEsol+U, on the crystal as relaxed in that, with a U of 3.32 eV on Co.", "The forces are those of the antiferromagnetic state that was calculated, at 0 K. Heat that the spins carry is left out, and so is their scattering of phonons. That scattering would lower the lattice's part, above all where the spins are disordered. In our test at 300 K, MnF₂, MnO and MnTe, and NiO and Fe₂O₃ with a U, came out at 0.7 to 1.4 times their measured conductivities, but Cr₂O₃ at 3.4 times.", "The strongest bonds set the cubic forces' share, which says little of a loosely held atom.", "The carriers' medians are weighted by the heat that each mode carries, and that of the free path needn't be the product of the other two. These medians follow whichever modes still carry the heat, so more scattering can raise them.", "Branches are counted from the lowest at each wavevector.", "The phonons' mesh has 105 wavevectors, and a listed mode's share of the heat is that of all its equivalent wavevectors together. The modes nearest Γ also stand for the longer waves that the mesh misses, so their shares, and those of the lowest frequencies, depend on the mesh.", "Tunnelling between branches is in the conductivity, and is left out of the shares of the heat and of the medians.", "An element's sites are numbered in the order in which the structure lists them.", "The heat capacity and the diffusivity too are the vibrations' alone.", "Wavevectors q are in the reciprocal axes of the conventional cell.", "The remaining notes are on the crystal's structure and ground state.", "In our tests on oxides, the gap in r²SCAN with a U missed measured ones by 0.5 eV on average, and was about as often too wide as too narrow.", "r²SCAN+U can choose the wrong magnetic order, or give one to a crystal that really has none."], "caution": "Some of these results are doubtful; see the notes after them.", "values": {"conductivity_W_per_m_K": 2.4, "conductivity_by_axis_W_per_m_K": {"a": 2.7, "b": 2.4, "c": 2.4}, "principal_conductivities_W_per_m_K": [1.9, 2.4, 2.9], "isotopically_pure_conductivity_W_per_m_K": 2.4, "conductivity_in_100_nm_grains_W_per_m_K": 1.9, "conductivity_by_axis_within_one_100_nm_grain_W_per_m_K": {"a": 2.1, "b": 1.9, "c": 1.8}, "frequency_below_which_heat_is_carried_in_100_nm_grains_cm-1": {"50%": 53, "90%": 156}, "percent_of_heat_by_the_lowest_three_branches_in_100_nm_grains": 55, "lattice_thermal_diffusivity_mm2_per_s": 1.1, "isochoric_heat_capacity_MJ_per_m3_K": 2.23, "heat_carriers": {"median_free_path_nm": 26, "median_speed_km_per_s": 2.5, "median_lifetime_ps": 9.1, "percent_of_heat_capacity_that_carries_half_the_heat": 0.6}, "frequency_below_which_heat_is_carried_cm-1": {"50%": 49, "90%": 126}, "percent_of_heat_by_frequency_cm-1": {"0 to 40": 39, "40 to 60": 31, "60 to 80": 12, "80 to 100": 4, "100 to 120": 3, "120 to 140": 2, "140 to 160": 2, "160 to 180": 2, "180 to 200": 1, "over 200": 4}, "percent_of_heat_by_branch": {"1": 24, "2": 23, "3": 16, "4": 8, "5": 9, "6": 2, "7 to 132": 19}, "modes_that_carry_the_most_heat": [{"branch": 3, "at": "q = (1/7, 0, 0)", "equivalent_wavevectors": 2, "frequency_cm-1": 44, "speed_km_per_s": 4.5, "lifetime_ps": 16, "percent_of_heat": 3.9}, {"branch": 3, "at": "q = (0, 1/5, 0)", "equivalent_wavevectors": 2, "frequency_cm-1": 38, "speed_km_per_s": 4.3, "lifetime_ps": 18, "percent_of_heat": 3.6}, {"branch": 5, "at": "q = (1/7, 0, −1/3)", "equivalent_wavevectors": 2, "frequency_cm-1": 54, "speed_km_per_s": 4.9, "lifetime_ps": 11, "percent_of_heat": 3.4}, {"branch": 2, "at": "q = (0, 0, 1/3)", "equivalent_wavevectors": 2, "frequency_cm-1": 26, "speed_km_per_s": 3.2, "lifetime_ps": 27, "percent_of_heat": 3.4}, {"branch": 4, "at": "q = (0, 1/5, 1/3)", "equivalent_wavevectors": 4, "frequency_cm-1": 52, "speed_km_per_s": 4.2, "lifetime_ps": 9.2, "percent_of_heat": 3.2}, {"branch": 1, "at": "q = (1/7, 1/5, 0)", "equivalent_wavevectors": 4, "frequency_cm-1": 31, "speed_km_per_s": 2.4, "lifetime_ps": 26, "percent_of_heat": 3.1}, {"branch": 2, "at": "q = (0, 1/5, 0)", "equivalent_wavevectors": 2, "frequency_cm-1": 25, "speed_km_per_s": 3.1, "lifetime_ps": 26, "percent_of_heat": 2.9}, {"branch": 1, "at": "q = (0, 0, 1/3)", "equivalent_wavevectors": 2, "frequency_cm-1": 21, "speed_km_per_s": 2.6, "lifetime_ps": 34, "percent_of_heat": 2.8}], "heat_capacity_weighted_anharmonic_linewidth_percent_of_frequency": 2.2, "cubic_forces_at_classical_thermal_displacements_percent_of_harmonic": 16, "four_phonon_percent_of_heat_carrying_phonons_scattering": 7, "tunnelling_percent_of_conductivity": 16}, "structure": {"cell": {"a": 5.54, "b": 8.386, "c": 14.119, "beta": 112.02}, "sites": [["Sr", "4e", 0.0101, 0.1708, 0.22], ["Co", "4e", 0.276, 0.6424, 0.6073], ["As", "4e", 0.3388, 0.1961, 0.0144], ["As", "4e", 0.4183, 0.0241, 0.6636], ["O", "4e", 0.0977, 0.1746, 0.9003], ["O", "4e", 0.1757, 0.0472, 0.7041], ["O", "4e", 0.2724, 0.0996, 0.1068], ["O", "4e", 0.3068, 0.6182, 0.7646], ["O", "4e", 0.3175, 0.1001, 0.5388], ["O", "4e", 0.3544, 0.6558, 0.4746], ["O", "4e", 0.501, 0.6651, 0.1539]], "relaxed_in": "r²SCAN+U (U = 2.3 eV on Co)", "starting_structure": "a measured one from the Crystallography Open Database"}, "ground_state": {"method": "r²SCAN+U", "program": "dft", "energy_above_hull_meV_per_atom": 0, "magnetic_order": "antiferromagnetic", "kind_of_order_is_decided_in_this_method": false}, "notes_on_the_results": {"notes": ["Those differ slightly, which adds to the error of any difference between the runs, and can by itself fail a check.", "The direction of the lowest principal value lies 23° from the normal to a and b.", "The conductivity would be 7% higher without four-phonon scattering, and unchanged in the relaxation-time approximation.", "Our own correction for the longest sound waves, which phono3py's mesh samples poorly, gives 17% of the conductivity.", "The grains' walls are taken to scatter every phonon. The conductivity in grains includes 0.39 W/(m K) of tunnelling, which was calculated again with the walls' scattering added to the modes' widths. The values by axis within one grain include tunnelling.", "Tunnelling isn't calculated again for the mean values without four-phonon scattering and with one isotope of each element, but is held at 0.39 W/(m K).", "By the fitted force constants, the lowest optical mode at Γ is 52 cm⁻¹, moving the atoms mostly along b, with 42% of its kinetic energy on Sr, 29% on As (19% on As2 and 10% on As1) and 20% on O; and the lowest mode of the waves that double the cell, at q = (0, 0, 1/2), is 32 cm⁻¹, moving the atoms mostly along b, with 36% of its kinetic energy on As (18% on As2 and 17% on As1), 26% on O, 25% on Sr and 13% on Co. Under 40 cm⁻¹ the fit can be off by tens of cm⁻¹, and can hide a weak instability. A mode can be low because its atoms are heavy, so these shares needn't show which atom is held most loosely.", "A separate calculation of its harmonic spectrum, by frozen waves, found no imaginary mode at its own wavevectors.", "The remaining notes are on the crystal's structure and ground state.", "The magnetic order is undecided, since the lowest states are too close to rank with confidence.", "The gap depends on the order: in r²SCAN+U and on the same k-points, another state, with a net moment of 1.5 μB per formula unit, has a gap that is 0.07 eV narrower."]}, "run_times": {"this_property": ["Drawing of randomly displaced supercells: 8 s on 4 vCPUs (AMD EPYC).", "r²SCAN+U single point, 73 runs (spin-polarised): from 55 s (132 atoms, 2 k-points) to 17 min (220 atoms, 2 k-points) on 16 vCPUs, summing to 4.3 h.", "r²SCAN+U single point, with its SCF unconverged (176 atoms, 4 k-points, spin-polarised): 38 min on 16 vCPUs (AMD EPYC).", "r²SCAN+U single point (176 atoms, 4 k-points, spin-polarised): 1.8 h on 32 vCPUs (Intel Xeon).", "PBEsol+U single point, 3 runs (44 atoms, spin-polarised): from 27 s (16 k-points) to 59 s (60 k-points) on 16 vCPUs (AMD EPYC), summing to 1.9 min.", "PBEsol+U search for the lowest filling of the orbitals (44 atoms, 6 k-points, spin-polarised, light settings): 2.0 min on 16 vCPUs (AMD EPYC).", "PBEsol+U relaxation (44 atoms, 16 k-points, spin-polarised, 6 steps): 39 s on 16 vCPUs (AMD EPYC).", "PBEsol+U single point with band energies, 2 runs (44 atoms, 60 k-points, spin-polarised): 44 s (bands at 5 k-points) and 2.0 min (bands at 53 k-points) on 16 vCPUs (AMD EPYC).", "PBEsol+U DFPT permittivity and Born charges with their ground state (44 atoms, 30 k-points, further k-points of its own for the field's response, spin-polarised): 23 min on 16 vCPUs (Intel Xeon).", "phono3py and FourPhonon, phonon Boltzmann transport with three-phonon scattering and randomly sampled four-phonon processes, after a fit of force constants to given forces (44 atoms, 105 three-phonon q-points): 20 min on 16 vCPUs (AMD EPYC).", "Together these used 151 vCPU-hours."]}}